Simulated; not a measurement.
{"material": "β-AlIn₀.₂₅Ga₀.₇₅O₃/β-Al₀.₂₅In₀.₂₅Ga₁.₅O₃ on β-Al₀.₂₅In₀.₂₅Ga₁.₅O₃(010)", "family": "junctions of β-Ga₂O₃'s alloys", "design": {"substrate": "beta-Al0.25In0.25Ga1.5O3", "face": "010", "first": "beta-AlIn0.25Ga0.75O3", "second": "beta-Al0.25In0.25Ga1.5O3"}, "junction": "β-AlIn₀.₂₅Ga₀.₇₅O₃/β-Al₀.₂₅In₀.₂₅Ga₁.₅O₃ on β-Al₀.₂₅In₀.₂₅Ga₁.₅O₃(010)", "structure": "β-gallia", "substrate": "β-Al₀.₂₅In₀.₂₅Ga₁.₅O₃", "face": "(010)", "method": {"program": "dft", "version": "0.2.0 for most permittivities and relaxations of superlattices", "settings": "PAW at 520 eV. Each layer is relaxed in r²SCAN as a strained bulk crystal. Its band edges are those of a dielectric-dependent hybrid, which is PBE0 with its share of exact exchange set once to the inverse of the layer's electronic permittivity in r²SCAN. r²SCAN adds the shifts from a finer k-mesh and from spin–orbit coupling. The potentials at the atoms of an r²SCAN superlattice line up the two layers, whose middles are held while the interfaces relax, and the barriers are the mean of its two interfaces'."}, "check_against_measurements": {"summary": "The barrier for electrons was compared with 10 measured junctions of β-(Al,Ga)₂O₃ on β-Ga₂O₃ (Bhuiyan et al., 2020, 2021 and 2023; Wakabayashi et al., 2018), each a valence offset from photoemission plus measured gaps, with up to 52% Al, which was rounded to eighths. Its mean error was 0.07 eV in a value and 0.12 eV in a change between two junctions, but nine of the ten come from one laboratory and are uncertain by 0.15 to 0.2 eV, and four are on (100), which isn't offered here since its calculated value depends by up to 0.2 eV on where the alloy's cell is cut. The barrier for holes, on which the type of alignment rests, failed its check, and the face's effect, alloys with In or more Al, other substrates and the gaps are unchecked.", "properties": {"barrier for electrons": {"bar": "met", "least_change_taken_as_resolved": "0.2 eV"}}, "failed": {"barrier for holes": "an error in a change of 0.133 eV, against a bar of 0.06 and 0.125 for predicting no change"}}, "warnings": "An alloy is one small ordered cell, the interfaces are undoped, and the atoms don't vibrate. Whether a layer could be grown, or would relax its strain, separate or take another structure, is untested.", "definitions": "The barrier for electrons is the second layer's conduction edge less the first's, and that for holes is the first's valence edge less the second's. Of the four methods, the last is the result, and the only one that the check against measurements speaks of. The substrate only sets the lattice in the plane. Strain is positive under tension, against a lattice that in an alloy is interpolated linearly between calculated ones.", "barriers_from_the_first_layer_into_the_second_eV": {"r²SCAN": {"electrons": -0.559, "holes": 0.111}, "HSE06": {"electrons": -0.516, "holes": 0.083}, "dielectric-dependent hybrid": {"electrons": -0.603, "holes": -0.083}, "that hybrid with spin–orbit coupling": {"electrons": -0.603, "holes": -0.083}}, "calculated_alignment": "between straddling and staggered, as one barrier is under 0.1 eV", "layers": [{"material": "β-AlIn₀.₂₅Ga₀.₇₅O₃", "is_an_ordered_model_of_an_alloy": true, "strains_along_the_cell_vectors_in_the_plane_percent": [1.23, 1.37], "principal_strains_in_the_plane_percent": [1.21, 1.43], "strain_along_the_growth_percent": -0.99, "mean_bonds_A": {"In–O": 2.14, "Al–O": 1.959, "Ga–O in tetrahedra": 1.847, "Al–O in tetrahedra": 1.801}, "electronic_permittivity_r2scan": 3.41, "share_of_exact_exchange": 0.293, "orbitals_of_the_edges_r2scan": {"valence": {"O 2p": 0.98, "Al 3p": 0.007}, "conduction": {"O 2s": 0.282, "O 2p": 0.091, "In 5s": 0.17, "Al 3s": 0.137, "Al 3p": 0.008, "Ga 4s": 0.293, "Ga 4p": 0.016}}, "gap_eV": {"r²SCAN": 3.355, "HSE06": 4.457, "dielectric-dependent hybrid": 5.63, "that hybrid with spin–orbit coupling": 5.631}, "structure_before_relaxing_A": {"symbols": ["O", "O", "O", "O", "O", "O", "O", "O", "O", "O", "O", "O", "In", "Al", "Al", "Al", "Ga", "Al", "Ga", "Ga"], "cell": [[5.838, 0.0, 0.0], [-2.859369, 12.045265, 0.0], [0.0, 0.0, 2.997359]], "positions": [[0.170384, 1.987469, 0.0], [2.792123, 2.083831, 0.0], [0.082119, 5.974451, 0.0], [2.896512, 6.070814, 0.0], [0.186507, 9.961434, 0.0], [2.808247, 10.057796, 0.0], [4.326197, 0.048181, 1.49868], [1.616192, 3.938802, 1.49868], [4.237931, 4.035164, 1.49868], [-1.259301, 8.010101, 1.49868], [1.362438, 8.106463, 1.49868], [-1.347566, 11.997084, 1.49868], [3.032682, 4.09539, 0.0], [-0.054052, 7.949875, 0.0], [1.375633, 1.927242, 1.49868], [1.602998, 10.118023, 1.49868], [4.383867, 1.084074, 0.0], [-1.405236, 10.961191, 0.0], [0.024449, 4.938559, 1.49868], [2.954182, 7.106706, 1.49868]]}, "structure_after_relaxing_A": {"symbols": ["O", "O", "O", "O", "O", "O", "O", "O", "O", "O", "O", "O", "In", "Al", "Al", "Al", "Ga", "Al", "Ga", "Ga"], "cell": [[5.838, 0.0, 0.0], [-2.859369, 12.045265, 0.0], [0.0, 0.0, 2.991075]], "positions": [[0.185769, 1.763312, 0.0], [2.697293, 1.901336, 0.0], [0.151777, 6.138435, 0.0], [2.940215, 6.263595, 0.0], [0.152581, 9.978366, 0.0], [2.784284, 10.117162, 0.0], [4.287679, -0.062152, 1.495538], [1.461614, 3.810088, 1.495538], [4.416226, 4.022448, 1.495538], [-1.15063, 8.069312, 1.495538], [1.364703, 8.24298, 1.495538], [-1.391632, 11.87545, 1.495538], [2.984186, 4.118179, 0.0], [0.010219, 8.046498, 0.0], [1.33079, 1.733028, 1.495538], [1.573166, 10.150564, 1.495538], [4.349217, 0.991948, 0.0], [-1.4346, 10.910205, 0.0], [0.065474, 5.059057, 1.495538], [3.007973, 7.322838, 1.495538]]}}, {"material": "β-Al₀.₂₅In₀.₂₅Ga₁.₅O₃", "is_an_ordered_model_of_an_alloy": true, "strains_along_the_cell_vectors_in_the_plane_percent": [0.0, 0.0], "principal_strains_in_the_plane_percent": [0.0, 0.0], "strain_along_the_growth_percent": -0.11, "mean_bonds_A": {"In–O": 2.138, "Ga–O": 2.009, "Al–O": 1.953, "Ga–O in tetrahedra": 1.846}, "electronic_permittivity_r2scan": 3.7, "share_of_exact_exchange": 0.27, "orbitals_of_the_edges_r2scan": {"valence": {"O 2p": 0.985, "Ga 3d": 0.011}, "conduction": {"O 2s": 0.303, "O 2p": 0.037, "In 5s": 0.122, "Ga 4s": 0.486, "Ga 4p": 0.013, "Al 3s": 0.038}}, "gap_eV": {"r²SCAN": 2.907, "HSE06": 4.023, "dielectric-dependent hybrid": 4.943, "that hybrid with spin–orbit coupling": 4.944}, "structure_before_relaxing_A": {"symbols": ["O", "O", "O", "O", "O", "O", "O", "O", "O", "O", "O", "O", "In", "Ga", "Ga", "Al", "Ga", "Ga", "Ga", "Ga"], "cell": [[5.838, 0.0, 0.0], [-2.859369, 12.045265, 0.0], [0.0, 0.0, 3.07]], "positions": [[0.170384, 1.987469, 0.0], [2.792123, 2.083831, 0.0], [0.082119, 5.974451, 0.0], [2.896512, 6.070814, 0.0], [0.186507, 9.961434, 0.0], [2.808247, 10.057796, 0.0], [4.326197, 0.048181, 1.535], [1.616192, 3.938802, 1.535], [4.237931, 4.035164, 1.535], [-1.259301, 8.010101, 1.535], [1.362438, 8.106463, 1.535], [-1.347566, 11.997084, 1.535], [3.032682, 4.09539, 0.0], [-0.054052, 7.949875, 0.0], [1.375633, 1.927242, 1.535], [1.602998, 10.118023, 1.535], [4.383867, 1.084074, 0.0], [-1.405236, 10.961191, 0.0], [0.024449, 4.938559, 1.535], [2.954182, 7.106706, 1.535]]}, "structure_after_relaxing_A": {"symbols": ["O", "O", "O", "O", "O", "O", "O", "O", "O", "O", "O", "O", "In", "Ga", "Ga", "Al", "Ga", "Ga", "Ga", "Ga"], "cell": [[5.838, 0.0, 0.0], [-2.859369, 12.045265, 0.0], [0.0, 0.0, 3.066602]], "positions": [[0.116045, 1.82715, 0.0], [2.734775, 1.92973, 0.0], [0.149248, 6.06958, 0.0], [2.947449, 6.262261, 0.0], [0.217657, 9.993503, 0.0], [2.738168, 10.078665, 0.0], [4.30809, -0.066874, 1.533301], [1.507021, 3.863717, 1.533301], [4.409213, 4.040103, 1.533301], [-1.200898, 8.090508, 1.533301], [1.393173, 8.232829, 1.533301], [-1.392263, 11.906532, 1.533301], [3.017743, 4.115413, 0.0], [0.001959, 8.01616, 0.0], [1.304704, 1.792245, 1.533301], [1.579164, 10.138457, 1.533301], [4.330613, 0.953373, 0.0], [-1.44043, 10.889695, 0.0], [0.070753, 5.041457, 1.533301], [2.994123, 7.278145, 1.533301]]}}], "superlattice": {"thicknesses_A": {"β-Al₀.₂₅In₀.₂₅Ga₁.₅O₃": 10.7, "β-AlIn₀.₂₅Ga₀.₇₅O₃": 10.5}, "atoms_held": [2, 5, 9, 12, 16, 19, 22, 25, 29, 32, 36, 39, 44, 47, 50, 53, 58, 61, 64, 67, 71, 74, 78, 81, 85, 88, 93, 96, 100, 103, 107, 110, 113, 116, 121, 124, 127, 130, 135, 138], "structure_before_relaxing_A": {"symbols": ["O", "O", "O", "O", "O", "O", "O", "O", "O", "O", "O", "O", "O", "O", "O", "O", "O", "O", "O", "O", "O", "O", "O", "O", "O", "O", "O", "O", "O", "O", "O", "O", "O", "O", "O", "O", "O", "O", "O", "O", "O", "O", "In", "In", "In", "In", "Ga", "Ga", "Ga", "Ga", "Ga", "Ga", "Al", "Al", "Al", "Al", "Ga", "Ga", "Ga", "Ga", "Ga", "Ga", "Ga", "Ga", "Ga", "Ga", "Ga", "Ga", "Ga", "Ga", "O", "O", "O", "O", "O", "O", "O", "O", "O", "O", "O", "O", "O", "O", "O", "O", "O", "O", "O", "O", "O", "O", "O", "O", "O", "O", "O", "O", "O", "O", "O", "O", "O", "O", "O", "O", "O", "O", "O", "O", "O", "O", "In", "In", "In", "Al", "Al", "Al", "Al", "Al", "Al", "Al", "Al", "Al", "Al", "Al", "Ga", "Ga", "Ga", "Al", "Al", "Al", "Al", "Ga", "Ga", "Ga", "Ga", "Ga", "Ga", "Ga"], "cell": [[5.838, 0.0, 0.0], [-2.859369, 12.045265, 0.0], [0.0, 0.0, 21.20187]], "positions": [[0.116045, 1.82715, 0.0], [0.116045, 1.82715, 3.066602], [0.116045, 1.82715, 6.133204], [0.116045, 1.82715, 9.199806], [2.734775, 1.92973, 3.066602], [2.734775, 1.92973, 6.133204], [2.734775, 1.92973, 9.199806], [0.149248, 6.06958, 0.0], [0.149248, 6.06958, 3.066602], [0.149248, 6.06958, 6.133204], [0.149248, 6.06958, 9.199806], [2.947449, 6.262261, 3.066602], [2.947449, 6.262261, 6.133204], [2.947449, 6.262261, 9.199806], [0.217657, 9.993503, 0.0], [0.217657, 9.993503, 3.066602], [0.217657, 9.993503, 6.133204], [0.217657, 9.993503, 9.199806], [2.738168, 10.078665, 3.066602], [2.738168, 10.078665, 6.133204], [2.738168, 10.078665, 9.199806], [1.448721, 11.978391, 1.533301], [1.448721, 11.978391, 4.599903], [1.448721, 11.978391, 7.666505], [1.507021, 3.863717, 1.533301], [1.507021, 3.863717, 4.599903], [1.507021, 3.863717, 7.666505], [1.507021, 3.863717, 10.733107], [4.409213, 4.040103, 1.533301], [4.409213, 4.040103, 4.599903], [4.409213, 4.040103, 7.666505], [-1.200898, 8.090508, 1.533301], [-1.200898, 8.090508, 4.599903], [-1.200898, 8.090508, 7.666505], [-1.200898, 8.090508, 10.733107], [1.393173, 8.232829, 1.533301], [1.393173, 8.232829, 4.599903], [1.393173, 8.232829, 7.666505], [-1.392263, 11.906532, 1.533301], [-1.392263, 11.906532, 4.599903], [-1.392263, 11.906532, 7.666505], [-1.392263, 11.906532, 10.733107], [3.017743, 4.115413, 0.0], [3.017743, 4.115413, 3.066602], [3.017743, 4.115413, 6.133204], [3.017743, 4.115413, 9.199806], [0.001959, 8.01616, 3.066602], [0.001959, 8.01616, 6.133204], [0.001959, 8.01616, 9.199806], [1.304704, 1.792245, 1.533301], [1.304704, 1.792245, 4.599903], [1.304704, 1.792245, 7.666505], [1.579164, 10.138457, 1.533301], [1.579164, 10.138457, 4.599903], [1.579164, 10.138457, 7.666505], [1.579164, 10.138457, 10.733107], [4.330613, 0.953373, 0.0], [4.330613, 0.953373, 3.066602], [4.330613, 0.953373, 6.133204], [4.330613, 0.953373, 9.199806], [-1.44043, 10.889695, 3.066602], [-1.44043, 10.889695, 6.133204], [-1.44043, 10.889695, 9.199806], [0.070753, 5.041457, 1.533301], [0.070753, 5.041457, 4.599903], [0.070753, 5.041457, 7.666505], [2.994123, 7.278145, 1.533301], [2.994123, 7.278145, 4.599903], [2.994123, 7.278145, 7.666505], [2.994123, 7.278145, 10.733107], [0.185769, 1.763312, 12.228644], [0.185769, 1.763312, 15.219719], [0.185769, 1.763312, 18.210794], [2.697293, 1.901336, 12.228644], [2.697293, 1.901336, 15.219719], [2.697293, 1.901336, 18.210794], [2.697293, 1.901336, -0.0], [0.151777, 6.138435, 12.228644], [0.151777, 6.138435, 15.219719], [0.151777, 6.138435, 18.210794], [2.940215, 6.263595, 12.228644], [2.940215, 6.263595, 15.219719], [2.940215, 6.263595, 18.210794], [2.940215, 6.263595, -0.0], [0.152581, 9.978366, 12.228644], [0.152581, 9.978366, 15.219719], [0.152581, 9.978366, 18.210794], [2.784284, 10.117162, 12.228644], [2.784284, 10.117162, 15.219719], [2.784284, 10.117162, 18.210794], [2.784284, 10.117162, -0.0], [1.42831, 11.983113, 10.733107], [1.42831, 11.983113, 13.724182], [1.42831, 11.983113, 16.715257], [1.42831, 11.983113, 19.706332], [1.461614, 3.810088, 13.724182], [1.461614, 3.810088, 16.715257], [1.461614, 3.810088, 19.706332], [4.416226, 4.022448, 10.733107], [4.416226, 4.022448, 13.724182], [4.416226, 4.022448, 16.715257], [4.416226, 4.022448, 19.706332], [-1.15063, 8.069312, 13.724182], [-1.15063, 8.069312, 16.715257], [-1.15063, 8.069312, 19.706332], [1.364703, 8.24298, 10.733107], [1.364703, 8.24298, 13.724182], [1.364703, 8.24298, 16.715257], [1.364703, 8.24298, 19.706332], [-1.391632, 11.87545, 13.724182], [-1.391632, 11.87545, 16.715257], [-1.391632, 11.87545, 19.706332], [2.984186, 4.118179, 12.228644], [2.984186, 4.118179, 15.219719], [2.984186, 4.118179, 18.210794], [0.010219, 8.046498, 12.228644], [0.010219, 8.046498, 15.219719], [0.010219, 8.046498, 18.210794], [0.010219, 8.046498, -0.0], [1.33079, 1.733028, 10.733107], [1.33079, 1.733028, 13.724182], [1.33079, 1.733028, 16.715257], [1.33079, 1.733028, 19.706332], [1.573166, 10.150564, 13.724182], [1.573166, 10.150564, 16.715257], [1.573166, 10.150564, 19.706332], [4.349217, 0.991948, 12.228644], [4.349217, 0.991948, 15.219719], [4.349217, 0.991948, 18.210794], [-1.4346, 10.910205, 12.228644], [-1.4346, 10.910205, 15.219719], [-1.4346, 10.910205, 18.210794], [-1.4346, 10.910205, -0.0], [0.065474, 5.059057, 10.733107], [0.065474, 5.059057, 13.724182], [0.065474, 5.059057, 16.715257], [0.065474, 5.059057, 19.706332], [3.007973, 7.322838, 13.724182], [3.007973, 7.322838, 16.715257], [3.007973, 7.322838, 19.706332]]}, "structure_after_relaxing_A": {"symbols": ["O", "O", "O", "O", "O", "O", "O", "O", "O", "O", "O", "O", "O", "O", "O", "O", "O", "O", "O", "O", "O", "O", "O", "O", "O", "O", "O", "O", "O", "O", "O", "O", "O", "O", "O", "O", "O", "O", "O", "O", "O", "O", "In", "In", "In", "In", "Ga", "Ga", "Ga", "Ga", "Ga", "Ga", "Al", "Al", "Al", "Al", "Ga", "Ga", "Ga", "Ga", "Ga", "Ga", "Ga", "Ga", "Ga", "Ga", "Ga", "Ga", "Ga", "Ga", "O", "O", "O", "O", "O", "O", "O", "O", "O", "O", "O", "O", "O", "O", "O", "O", "O", "O", "O", "O", "O", "O", "O", "O", "O", "O", "O", "O", "O", "O", "O", "O", "O", "O", "O", "O", "O", "O", "O", "O", "O", "O", "In", "In", "In", "Al", "Al", "Al", "Al", "Al", "Al", "Al", "Al", "Al", "Al", "Al", "Ga", "Ga", "Ga", "Al", "Al", "Al", "Al", "Ga", "Ga", "Ga", "Ga", "Ga", "Ga", "Ga"], "cell": [[5.838, 0.0, 0.0], [-2.859369, 12.045265, 0.0], [0.0, 0.0, 21.20187]], "positions": [[0.153455, 1.792025, -0.045801], [0.125224, 1.807285, 3.055485], [0.116045, 1.82715, 6.133204], [0.156421, 1.787899, 9.260002], [2.732567, 1.927263, 3.052902], [2.734775, 1.92973, 6.133204], [2.718992, 1.913867, 9.256764], [0.152757, 6.139283, 0.028697], [0.151499, 6.079106, 3.074032], [0.149248, 6.06958, 6.133204], [0.154476, 6.069951, 9.187905], [2.950835, 6.273968, 3.061458], [2.947449, 6.262261, 6.133204], [2.947234, 6.265996, 9.191447], [0.153809, 9.976374, 0.018778], [0.215393, 9.993336, 3.065566], [0.217657, 9.993503, 6.133204], [0.215574, 9.995541, 9.196936], [2.738627, 10.077458, 3.060936], [2.738168, 10.078665, 6.133204], [2.746633, 10.077432, 9.200386], [1.441058, 11.985817, 1.540118], [1.448721, 11.978391, 4.599903], [1.454175, 11.987986, 7.669277], [1.494617, 3.864705, 1.54345], [1.507021, 3.863717, 4.599903], [1.498825, 3.852547, 7.663265], [1.476681, 3.806304, 10.708418], [4.418216, 4.036629, 1.539856], [4.409213, 4.040103, 4.599903], [4.407026, 4.021913, 7.669882], [-1.171801, 8.076553, 1.48661], [-1.200898, 8.090508, 4.599903], [-1.20081, 8.088744, 7.666851], [-1.174178, 8.074127, 10.765011], [1.381694, 8.24199, 1.478616], [1.393173, 8.232829, 4.599903], [1.391477, 8.236817, 7.670556], [-1.39167, 11.868506, 1.475969], [-1.392263, 11.906532, 4.599903], [-1.389021, 11.907764, 7.671221], [-1.388845, 11.916912, 10.776486], [3.002721, 4.117132, 0.023011], [3.014531, 4.121196, 3.065371], [3.017743, 4.115413, 6.133204], [3.000529, 4.112455, 9.193845], [-0.008196, 8.023389, 3.053631], [0.001959, 8.01616, 6.133204], [-0.006303, 8.019755, 9.206991], [1.30468, 1.76952, 1.515691], [1.304704, 1.792245, 4.599903], [1.294988, 1.787495, 7.68297], [1.578731, 10.144074, 1.521883], [1.579164, 10.138457, 4.599903], [1.579119, 10.142345, 7.670652], [1.578758, 10.144546, 10.728206], [4.341909, 0.971658, 0.018121], [4.32904, 0.954766, 3.071886], [4.330613, 0.953373, 6.133204], [4.340354, 0.970157, 9.198601], [-1.441786, 10.901367, 3.048912], [-1.44043, 10.889695, 6.133204], [-1.437975, 10.914043, 9.223871], [0.068011, 5.066913, 1.530595], [0.070753, 5.041457, 4.599903], [0.062607, 5.038255, 7.66314], [3.001426, 7.302281, 1.535343], [2.994123, 7.278145, 4.599903], [2.99121, 7.28505, 7.661147], [3.001139, 7.297687, 10.713605], [0.18228, 1.781231, 12.231903], [0.185769, 1.763312, 15.219719], [0.185947, 1.761831, 18.208046], [2.703713, 1.905782, 12.232223], [2.697293, 1.901336, 15.219719], [2.698775, 1.901577, 18.20925], [2.718382, 1.915936, -0.041203], [0.153724, 6.128271, 12.211517], [0.151777, 6.138435, 15.219719], [0.155754, 6.139287, 18.21513], [2.938624, 6.250558, 12.22001], [2.940215, 6.263595, 15.219719], [2.943132, 6.270162, 18.217896], [2.942201, 6.259125, 0.025406], [0.153355, 9.97992, 12.222456], [0.152581, 9.978366, 15.219719], [0.151502, 9.974775, 18.216175], [2.786925, 10.125298, 12.224617], [2.784284, 10.117162, 15.219719], [2.784114, 10.116599, 18.214079], [2.77881, 10.122778, 0.016152], [1.438909, 11.976804, 10.710519], [1.430371, 11.986144, 13.717331], [1.42831, 11.983113, 16.715257], [1.425151, 11.973748, 19.714617], [1.466474, 3.812984, 13.718056], [1.461614, 3.810088, 16.715257], [1.472648, 3.822613, 19.718647], [4.409819, 4.030986, 10.70877], [4.417178, 4.029555, 13.722448], [4.416226, 4.022448, 16.715257], [4.419141, 4.047824, 19.715146], [-1.147927, 8.062322, 13.723006], [-1.15063, 8.069312, 16.715257], [-1.145895, 8.065456, 19.717092], [1.38192, 8.238431, 10.772733], [1.367913, 8.241744, 13.723519], [1.364703, 8.24298, 16.715257], [1.369328, 8.240381, 19.71557], [-1.391137, 11.878384, 13.729309], [-1.391632, 11.87545, 16.715257], [-1.392461, 11.871792, 19.708334], [2.993704, 4.110007, 12.218253], [2.984186, 4.118179, 15.219719], [2.988018, 4.123464, 18.217315], [0.019284, 8.042146, 12.23462], [0.010219, 8.046498, 15.219719], [0.010035, 8.044592, 18.213415], [0.019093, 8.045322, 0.008591], [1.333771, 1.758481, 10.737664], [1.330995, 1.736712, 13.725294], [1.33079, 1.733028, 16.715257], [1.338606, 1.735326, 19.694929], [1.577314, 10.153142, 13.721893], [1.573166, 10.150564, 16.715257], [1.576353, 10.144854, 19.713411], [4.353993, 0.987864, 12.212303], [4.349217, 0.991948, 15.219719], [4.350189, 0.986783, 18.218356], [-1.431494, 10.910698, 12.238756], [-1.4346, 10.910205, 15.219719], [-1.434693, 10.909353, 18.210332], [-1.435181, 10.894309, -0.005537], [0.072418, 5.038294, 10.719872], [0.06939, 5.060418, 13.719638], [0.065474, 5.059057, 16.715257], [0.076861, 5.068576, 19.720401], [3.010009, 7.31371, 13.715723], [3.007973, 7.322838, 16.715257], [3.013028, 7.314944, 19.725443]]}}, "run_times": ["r²SCAN relaxation of a strained layer in the DFT code, 2 runs (20 atoms): 55 to 59 s each on 16 vCPUs (AMD EPYC).", "r²SCAN bands and permittivity of a strained layer in the DFT code, 2 runs (20 atoms): 69 to 86 s each on 16 vCPUs (AMD EPYC).", "r²SCAN, HSE06, dielectric-dependent hybrid and spin–orbit levels of a strained layer in the DFT code, 2 runs (20 atoms): 65 to 95 s each on 16 vCPUs (AMD EPYC).", "r²SCAN relaxation of the superlattice (140 atoms): 80 s on 16 vCPUs (AMD EPYC)."]}